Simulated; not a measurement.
{"formula": "C15H9BrMnN3O3", "space_group": "P-1", "property": "electric field gradients and quadrupole couplings", "method": {"name": "r²SCAN+rVV10", "program": "dft", "known_error": "In our tests on 74 crystals, 83 quadrupole couplings of various elements lay typically 10% from the measured ones, and within 25% four times in five, though small ones can be far off."}, "notes": ["The gradients are for atoms at rest. Vzz is the tensor's principal value of largest size. A coupling is the size of eQVzz/h, for the isotope's tabulated quadrupole moment Q (Stone, IAEA, INDC(NDS)-0833, 2021). A site's number counts its element's sites in the structure's order.", "Our tests had no ²H, and no ¹⁴N in a molecule. Where water or a CH₃, NH₃ or NH₄ group turns, a measured coupling is an average, and can be far smaller.", "The remaining notes are on the crystal's structure and ground state.", "In a crystal of molecules, the gap in r²SCAN+rVV10 was typically 35 to 45% narrower than by G₀W₀ in our tests."], "caution": "Some of these results are doubtful; see the notes after them.", "structure": {"cell": {"a": 6.659, "b": 10.506, "c": 11.646, "alpha": 92.96, "beta": 108.37, "gamma": 108.12}, "sites": [["Mn", "2i", 0.2666, 0.2614, 0.3056], ["C", "2i", 0.2364, 0.2545, 0.4518], ["C", "2i", 0.2551, 0.4282, 0.3152], ["C", "2i", 0.2143, 0.4794, 0.9074], ["C", "2i", 0.2265, 0.4372, 0.0194], ["C", "2i", 0.2276, 0.3996, 0.8112], ["C", "2i", 0.2518, 0.3114, 0.0337], ["C", "2i", 0.2515, 0.2741, 0.8236], ["C", "2i", 0.2616, 0.2316, 0.9355], ["C", "2i", 0.2772, 0.9815, 0.3637], ["C", "2i", 0.2734, 0.122, 0.0913], ["C", "2i", 0.2804, 0.0229, 0.1716], ["C", "2i", 0.2941, 0.8551, 0.3418], ["C", "2i", 0.2947, 0.8967, 0.1422], ["C", "2i", 0.3038, 0.8122, 0.2294], ["C", "2i", 0.4346, 0.6678, 0.6273], ["O", "2i", 0.2126, 0.2512, 0.5456], ["O", "2i", 0.2546, 0.5377, 0.3279], ["O", "2i", 0.2424, 0.6173, 0.58], ["N", "2i", 0.2627, 0.2401, 0.1302], ["N", "2i", 0.2721, 0.0657, 0.2811], ["N", "2i", 0.2752, 0.1126, 0.9755], ["H", "2i", 0.1948, 0.5768, 0.893], ["H", "2i", 0.2157, 0.499, 0.0929], ["H", "2i", 0.2139, 0.4357, 0.7246], ["H", "2i", 0.2662, 1.0171, 0.4497], ["H", "2i", 0.2554, 0.2107, 0.7488], ["H", "2i", 0.2573, 0.0265, 0.921], ["H", "2i", 0.2936, 0.79, 0.4109], ["H", "2i", 0.2967, 0.8661, 0.0522], ["H", "2i", 0.3148, 0.7134, 0.2101], ["Br", "2i", 0.1642, 0.8373, 0.7851]], "relaxed_in": "r²SCAN+rVV10", "starting_structure": "a measured one from the Crystallography Open Database"}, "values": {"sites": {"Mn": {"Vzz_1e21_V_per_m2": 4.28, "asymmetry": 0.49, "isotope": "55Mn", "quadrupole_coupling_size_MHz": 34.1, "highest_NQR_line_MHz": 9.82}, "C1": {"Vzz_1e21_V_per_m2": -6.6, "asymmetry": 0.03}, "C2": {"Vzz_1e21_V_per_m2": -6.59, "asymmetry": 0.02}, "C3": {"Vzz_1e21_V_per_m2": 2.77, "asymmetry": 0.03}, "C4": {"Vzz_1e21_V_per_m2": 2.43, "asymmetry": 0.32}, "C5": {"Vzz_1e21_V_per_m2": 2.93, "asymmetry": 0.05}, "C6": {"Vzz_1e21_V_per_m2": -2.32, "asymmetry": 0.12}, "C7": {"Vzz_1e21_V_per_m2": 2.25, "asymmetry": 0.38}, "C8": {"Vzz_1e21_V_per_m2": -2.77, "asymmetry": 0.12}, "C9": {"Vzz_1e21_V_per_m2": 2.78, "asymmetry": 0.97}, "C10": {"Vzz_1e21_V_per_m2": -1.67, "asymmetry": 0.2}, "C11": {"Vzz_1e21_V_per_m2": -2.07, "asymmetry": 0.82}, "C12": {"Vzz_1e21_V_per_m2": 3.08, "asymmetry": 0.06}, "C13": {"Vzz_1e21_V_per_m2": 2.89, "asymmetry": 0.22}, "C14": {"Vzz_1e21_V_per_m2": 3.91, "asymmetry": 0.03}, "C15": {"Vzz_1e21_V_per_m2": -6.47, "asymmetry": 0.03}, "O1": {"Vzz_1e21_V_per_m2": 0.52, "asymmetry": 0.72, "isotope": "17O", "quadrupole_coupling_size_MHz": 0.322, "highest_NQR_line_MHz": 0.089}, "O2": {"Vzz_1e21_V_per_m2": 0.42, "asymmetry": 0.89, "isotope": "17O", "quadrupole_coupling_size_MHz": 0.261, "highest_NQR_line_MHz": 0.07}, "O3": {"Vzz_1e21_V_per_m2": -0.73, "asymmetry": 0.45, "isotope": "17O", "quadrupole_coupling_size_MHz": 0.451, "highest_NQR_line_MHz": 0.131}, "N1": {"Vzz_1e21_V_per_m2": -3.87, "asymmetry": 0.95, "isotope": "14N", "quadrupole_coupling_size_MHz": 1.91, "highest_NQR_line_MHz": 1.89}, "N2": {"Vzz_1e21_V_per_m2": -5.62, "asymmetry": 0.03, "isotope": "14N", "quadrupole_coupling_size_MHz": 2.78, "highest_NQR_line_MHz": 2.1}, "N3": {"Vzz_1e21_V_per_m2": -5.55, "asymmetry": 0.4, "isotope": "14N", "quadrupole_coupling_size_MHz": 2.74, "highest_NQR_line_MHz": 2.33}, "H1": {"Vzz_1e21_V_per_m2": 2.81, "asymmetry": 0.06, "isotope": "2H", "quadrupole_coupling_size_MHz": 0.194, "highest_NQR_line_MHz": 0.149}, "H2": {"Vzz_1e21_V_per_m2": 2.94, "asymmetry": 0.07, "isotope": "2H", "quadrupole_coupling_size_MHz": 0.203, "highest_NQR_line_MHz": 0.156}, "H3": {"Vzz_1e21_V_per_m2": 2.87, "asymmetry": 0.06, "isotope": "2H", "quadrupole_coupling_size_MHz": 0.199, "highest_NQR_line_MHz": 0.152}, "H4": {"Vzz_1e21_V_per_m2": 2.82, "asymmetry": 0.08, "isotope": "2H", "quadrupole_coupling_size_MHz": 0.195, "highest_NQR_line_MHz": 0.15}, "H5": {"Vzz_1e21_V_per_m2": 2.9, "asymmetry": 0.06, "isotope": "2H", "quadrupole_coupling_size_MHz": 0.2, "highest_NQR_line_MHz": 0.153}, "H6": {"Vzz_1e21_V_per_m2": 2.85, "asymmetry": 0.17, "isotope": "2H", "quadrupole_coupling_size_MHz": 0.197, "highest_NQR_line_MHz": 0.156}, "H7": {"Vzz_1e21_V_per_m2": 2.87, "asymmetry": 0.05, "isotope": "2H", "quadrupole_coupling_size_MHz": 0.198, "highest_NQR_line_MHz": 0.151}, "H8": {"Vzz_1e21_V_per_m2": 2.75, "asymmetry": 0.08, "isotope": "2H", "quadrupole_coupling_size_MHz": 0.19, "highest_NQR_line_MHz": 0.146}, "H9": {"Vzz_1e21_V_per_m2": 2.89, "asymmetry": 0.04, "isotope": "2H", "quadrupole_coupling_size_MHz": 0.2, "highest_NQR_line_MHz": 0.152}, "Br": {"Vzz_1e21_V_per_m2": 26.4, "asymmetry": 0.11, "Vzz_axis": "at 65° to the line to its nearest atom, an H", "isotope": "79Br", "quadrupole_coupling_size_MHz": 197, "highest_NQR_line_MHz": 98.7}}}, "ground_state": {"method": "r²SCAN+rVV10", "program": "dft", "energy_above_hull_meV_per_atom": 251, "magnetic_order": "none"}, "notes_on_the_results": {"notes": ["By Löwdin's projections, Br's p orbital along the axis of Vzz holds 1.69 electrons, and the two across it 1.93 each on average. These counts move charge from anions to cations, so they compare only between sites with like neighbours, and to about 0.03 electron. In our tests such counts followed large changes of a gradient, but not always those of about 10%.", "Where the asymmetry is near 1, Vzz's sign and axis say little.", "The remaining notes are on the crystal's structure and ground state.", "Its volume ends 7% smaller than in the measured structure from which it began. The calculation leaves out thermal and zero-point expansion."]}, "run_times": {"this_property": ["r²SCAN+rVV10 single point with electric field gradients (64 atoms, 72 k-points): 49 s on 16 vCPUs (AMD EPYC).", "r²SCAN+rVV10 single point (64 atoms, 72 k-points): 40 s on 16 vCPUs (AMD EPYC).", "Together these used 24 vCPU-minutes."]}}